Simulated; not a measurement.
{"material": "amorphous Ga₀.₈Hf₀.₂O₁.₆ on monolayer WSe₂", "family": "amorphous insulators on monolayer channels", "design": {"channel": "WSe2", "host": "Ga", "guest": "Hf", "share": 0.2, "nitrogen": 0}, "what": "one periodic stack of amorphous Ga₀.₈Hf₀.₂O₁.₆ and monolayer WSe₂, with two interfaces", "formula": "Ga44Hf11W12H8O92Se24", "method": "A stack is periodic, with one perfect trigonal prismatic sheet of 12 formula units between the two faces of a film of the insulator. The film was melted and quenched alone by the learned potential PET-MAD, with every mass set to 25 u, and four hydrogens on each face, which extra anions balance (two H₂O in an oxide). Restraints kept it within 21 Å, the anions apart, and each hydrogen on an anion near its face. That potential, with D3's dispersion, laid the sheet on the film and set the stack's height. Then r²SCAN+rVV10 relaxed its atoms for up to about eight steps at Γ, and r²SCAN at one other k-point lined up the sheet and the film's middle by the potentials at their atoms. The insulator's edges are medians over 6 cells of the glass alone, which PET-MAD quenched and r²SCAN relaxed. They are from PBE0 with 1/ε∞ of exact exchange, in one snapshot of PET-MAD's zero-point and 300 K vibrations. The sheet is cut from the 2H crystal, as r²SCAN+rVV10 relaxes that. Its edges are the free sheet's in HSE06, each moved as spin–orbit coupling moves r²SCAN's. The code is our DFT code, but for the crystal, the spin–orbit shifts and the glass's ε∞, which are VASP's.", "check_against_measurements": {"summary": "This method failed its check, against 20 barriers for holes by photoemission on MoS₂ and WS₂ of one or more layers. A change of insulator was 1.31 eV off (root mean square), where 0.5 was allowed and predicting no change gives 1.28. The values were 1.0 eV off, and the worst, one each of TiO₂ and ZnO, 2.5 eV. Three changes of channel on silica were 0.95 eV off, against 0.57. Six conduction edges by internal photoemission were from 0.4 eV too low to 1.4 eV too high. These figures are from before hydrogen was tethered to the anions in the melt. The channel's gap, which the barrier for electrons subtracts, is unchecked, as are the density, the permittivity and the bonds.", "properties": {}}, "caveats": ["The barriers rest on the dipoles of the film's faces, which the potential and the assumed amount of hydrogen set, and the standard errors leave that out. The potential feels no long-range field, and nothing keeps a film unpolarised. So a stack's barriers are for the film's middle, between faces whose own can differ by 2 eV. An insulator that is grown on a sheet may meet it quite differently, and its screening of the sheet's gap isn't included.", "A stack has a gap if r²SCAN gives it over 0.3 eV at its one k-point. The others are averaged in, and the mean is unsound if they are the majority.", "By our own rule, a cell is partly crystallised if its cations' strongest Bragg peak is over half a perfect crystal's. Glassy ones have 0.15 to 0.4 of it, and some lie between.", "The hybrid's gaps of these glasses can miss those of real films by about 2 eV either way. Silica's is 9.9 eV against a measured 8.9 (Afanas'ev and Stesmans, 2000).", "The quick quench leaves defects in some films, such as molecules of water, or silicon with under four anions."], "this_stack": {"electron_barrier_ev": -0.242, "hole_barrier_ev": 3.555, "r2scan_gap_at_one_k_point_ev": 1.542}, "mean_of_all_stacks": {"electron_barrier_ev": -0.047, "hole_barrier_ev": 3.36, "percent_with_a_gap": 100.0}, "partly_crystallised": false, "strongest_bragg_peak_of_the_cations": 0.295, "closest_pair_across_without_hydrogen": {"atoms": "Se–O", "angstrom": 2.94}, "hydrogens_on_no_anion": 0, "oxygens_with_two_or_more_hydrogens": 1, "quench_ps": 14.4, "structure_from_learned_potential": {"lattice_angstrom": [[11.424, 0.0, 0.0], [-5.712, 9.894, 0.0], [0.0, 0.0, 25.731]], "sites_fractional": [["W", 0.1657, 0.6713, 0.0612], ["Se", 0.832, 0.3374, 0.9969], ["Se", 0.8316, 0.3389, 0.1248], ["W", 0.3326, 0.0047, 0.0622], ["Se", 0.9989, 0.6717, 0.9964], ["Se", 0.9989, 0.6727, 0.1247], ["W", 0.1646, 0.1709, 0.0628], ["Se", 0.8306, 0.8377, 0.9968], ["Se", 0.8321, 0.8392, 0.1259], ["W", 0.3326, 0.505, 0.0625], ["Se", 0.9999, 0.1715, 0.9971], ["Se", 0.9973, 0.1713, 0.1266], ["W", 0.4986, 0.8379, 0.0619], ["Se", 0.1666, 0.5041, 0.997], ["Se", 0.1651, 0.5049, 0.1258], ["W", 0.4995, 0.3378, 0.0632], ["Se", 0.1658, 0.0055, 0.9978], ["Se", 0.1641, 0.0031, 0.1267], ["W", 0.665, 0.6716, 0.0619], ["Se", 0.333, 0.3373, 0.9997], ["Se", 0.3316, 0.3378, 0.1277], ["W", 0.8318, 0.0051, 0.0615], ["Se", 0.4982, 0.6707, 0.9973], ["Se", 0.4991, 0.6722, 0.1269], ["W", 0.6647, 0.1705, 0.0616], ["Se", 0.3328, 0.8387, 0.9971], ["Se", 0.3312, 0.837, 0.1264], ["W", 0.8319, 0.5055, 0.061], ["Se", 0.4986, 0.1718, 0.9978], ["Se", 0.4992, 0.1704, 0.1272], ["W", 0.9977, 0.8384, 0.0612], ["Se", 0.6636, 0.5037, 0.9974], ["Se", 0.6676, 0.5062, 0.1268], ["W", 0.9991, 0.3377, 0.0615], ["Se", 0.6648, 0.0042, 0.997], ["Se", 0.6653, 0.0048, 0.1264], ["Ga", 0.9503, 0.6079, 0.5317], ["O", 0.0626, 0.7289, 0.4786], ["Ga", 0.4026, 0.1891, 0.8284], ["O", 0.9141, 0.927, 0.6487], ["Ga", 0.9347, 0.7784, 0.6324], ["Ga", 0.5741, 0.2431, 0.5943], ["O", 0.9668, 0.3763, 0.3085], ["O", 0.9012, 0.4771, 0.8293], ["Ga", 0.434, 0.0202, 0.6639], ["Ga", 0.2815, 0.3636, 0.3013], ["O", 0.5092, 0.6633, 0.6704], ["Ga", 0.8056, 0.4878, 0.6694], ["Hf", 0.3613, 0.505, 0.633], ["Ga", 0.3306, 0.6388, 0.3495], ["O", 0.7485, 0.1735, 0.4596], ["O", 0.6696, 0.9515, 0.6667], ["O", 0.4914, 0.48, 0.5823], ["O", 0.0382, 0.7711, 0.7829], ["O", 0.4611, 0.7758, 0.7579], ["O", 0.0138, 0.1856, 0.466], ["O", 0.3325, 0.403, 0.4748], ["O", 0.2267, 0.9302, 0.3548], ["Ga", 0.5709, 0.579, 0.3255], ["O", 0.7318, 0.9546, 0.412], ["O", 0.105, 0.2697, 0.731], ["O", 0.2369, 0.2365, 0.4038], ["O", 0.5837, 0.946, 0.2694], ["O", 0.3708, 0.8947, 0.4547], ["O", 0.4423, 0.1898, 0.3864], ["O", 0.2851, 0.1807, 0.7762], ["O", 0.8995, 0.0144, 0.2553], ["O", 0.2106, 0.577, 0.6606], ["O", 0.7155, 0.5418, 0.3136], ["Ga", 0.8605, 0.7886, 0.7899], ["O", 0.2498, 0.9007, 0.6966], ["O", 0.9807, 0.6133, 0.3491], ["O", 0.6305, 0.9753, 0.8225], ["Ga", 0.3873, 0.0052, 0.3931], ["O", 0.1094, 0.117, 0.5652], ["O", 0.1199, 0.8732, 0.6067], ["O", 0.5395, 0.0435, 0.7251], ["O", 0.7869, 0.1215, 0.3302], ["Ga", 0.6137, 0.802, 0.8049], ["O", 0.5509, 0.4843, 0.3925], ["O", 0.426, 0.4205, 0.6941], ["O", 0.9784, 0.3454, 0.4104], ["Ga", 0.2831, 0.319, 0.7403], ["O", 0.872, 0.3645, 0.6705], ["O", 0.7832, 0.619, 0.8287], ["O", 0.1645, 0.0889, 0.6856], ["Ga", 0.7067, 0.8168, 0.5112], ["O", 0.6969, 0.7678, 0.313], ["O", 0.8226, 0.6867, 0.4181], ["Ga", 0.8623, 0.1417, 0.4128], ["Ga", 0.9688, 0.8121, 0.4555], ["Hf", 0.1228, 0.0582, 0.3631], ["Hf", 0.7067, 0.4029, 0.8], ["Ga", 0.4121, 0.3215, 0.4287], ["Ga", 0.5164, 0.0322, 0.7961], ["O", 0.099, 0.9881, 0.4421], ["O", 0.5733, 0.2062, 0.825], ["O", 0.8883, 0.8839, 0.4992], ["O", 0.8107, 0.4893, 0.4893], ["Ga", 0.5424, 0.8966, 0.435], ["Ga", 0.0394, 0.0595, 0.498], ["O", 0.7715, 0.2731, 0.7633], ["O", 0.3925, 0.8446, 0.6408], ["Ga", 0.1554, 0.5087, 0.5451], ["O", 0.337, 0.9989, 0.8053], ["O", 0.1672, 0.1754, 0.2993], ["O", 0.1563, 0.3726, 0.2563], ["O", 0.7379, 0.3696, 0.39], ["O", 0.1904, 0.5492, 0.4745], ["Ga", 0.4445, 0.4914, 0.8389], ["Ga", 0.863, 0.851, 0.2743], ["O", 0.0055, 0.5219, 0.2143], ["Ga", 0.9888, 0.0748, 0.7063], ["Ga", 0.6784, 0.5865, 0.5918], ["O", 0.6806, 0.7122, 0.7589], ["Ga", 0.8256, 0.0572, 0.8156], ["O", 0.6884, 0.4222, 0.6095], ["O", 0.3258, 0.4697, 0.7848], ["O", 0.9858, 0.12, 0.3653], ["O", 0.2131, 0.6643, 0.8311], ["Hf", 0.1794, 0.7386, 0.6406], ["Ga", 0.6984, 0.3057, 0.4701], ["O", 0.5247, 0.3937, 0.8273], ["O", 0.0989, 0.6272, 0.5696], ["Ga", 0.1021, 0.5005, 0.2657], ["Ga", 0.7656, 0.9213, 0.6181], ["Ga", 0.158, 0.7494, 0.3374], ["Ga", 0.7083, 0.0892, 0.5249], ["Ga", 0.8609, 0.6756, 0.3487], ["Ga", 0.1959, 0.0598, 0.6177], ["O", 0.6106, 0.6349, 0.489], ["O", 0.3258, 0.1823, 0.8927], ["O", 0.6259, 0.1945, 0.5337], ["O", 0.876, 0.7253, 0.2354], ["Ga", 0.059, 0.6253, 0.7982], ["Ga", 0.0131, 0.2077, 0.5896], ["Ga", 0.3317, 0.6349, 0.7984], ["O", 0.6963, 0.4638, 0.7292], ["O", 0.2527, 0.4522, 0.3617], ["O", 0.9918, 0.9503, 0.757], ["Hf", 0.1817, 0.9705, 0.7527], ["O", 0.8265, 0.0587, 0.5646], ["O", 0.43, 0.6054, 0.2932], ["O", 0.4826, 0.6655, 0.8472], ["Hf", 0.9767, 0.1896, 0.2906], ["O", 0.3865, 0.1245, 0.6168], ["Ga", 0.6784, 0.5366, 0.4511], ["Hf", 0.0607, 0.3896, 0.685], ["O", 0.229, 0.6692, 0.2927], ["Ga", 0.2167, 0.7212, 0.4574], ["O", 0.6148, 0.1452, 0.6391], ["O", 0.6157, 0.2373, 0.2817], ["O", 0.5351, 0.9955, 0.3756], ["O", 0.9418, 0.2214, 0.8428], ["O", 0.2228, 0.6867, 0.389], ["O", 0.98, 0.6527, 0.6663], ["O", 0.4938, 0.7499, 0.3835], ["Ga", 0.6036, 0.5795, 0.7085], ["O", 0.93, 0.1778, 0.6563], ["O", 0.7451, 0.6394, 0.6593], ["O", 0.9701, 0.8601, 0.3334], ["O", 0.8622, 0.6783, 0.5687], ["O", 0.0137, 0.3436, 0.5533], ["O", 0.1778, 0.344, 0.6316], ["O", 0.3015, 0.3824, 0.8877], ["Ga", 0.6844, 0.1289, 0.2707], ["Ga", 0.5033, 0.8154, 0.6877], ["O", 0.6791, 0.7636, 0.58], ["Ga", 0.9354, 0.3423, 0.8004], ["O", 0.6035, 0.9019, 0.5036], ["O", 0.7967, 0.8856, 0.8322], ["O", 0.843, 0.2081, 0.23], ["O", 0.3367, 0.5772, 0.5616], ["O", 0.454, 0.392, 0.3015], ["Hf", 0.746, 0.1558, 0.6963], ["Hf", 0.5868, 0.3334, 0.336], ["O", 0.0594, 0.4797, 0.7553], ["Hf", 0.1594, 0.3645, 0.4318], ["Ga", 0.9126, 0.4254, 0.3668], ["O", 0.8415, 0.0785, 0.744], ["Ga", 0.442, 0.5298, 0.5204], ["Hf", 0.6451, 0.9118, 0.3366], ["O", 0.5573, 0.354, 0.4732], ["H", 0.869, 0.3022, 0.2245], ["H", 0.9716, 0.5801, 0.2256], ["H", 0.4606, 0.6712, 0.2653], ["H", 0.7977, 0.6384, 0.2428], ["H", 0.2522, 0.0949, 0.9022], ["H", 0.3005, 0.288, 0.8926], ["H", 0.2146, 0.3613, 0.8734], ["H", 0.8455, 0.6296, 0.856]]}, "structure_after_r2scan": {"lattice_angstrom": [[11.424, 0.0, 0.0], [-5.712, 9.894, 0.0], [0.0, 0.0, 25.731]], "sites_fractional": [["W", 0.1858, 0.6891, 0.0612], ["Se", 0.8525, 0.3555, 0.9961], ["Se", 0.8511, 0.3555, 0.1247], ["W", 0.353, 0.0224, 0.062], ["Se", 0.0194, 0.6898, 0.996], ["Se", 0.0193, 0.6903, 0.1255], ["W", 0.1856, 0.1895, 0.0625], ["Se", 0.8513, 0.8557, 0.9966], ["Se", 0.8522, 0.8565, 0.1266], ["W", 0.353, 0.5228, 0.0622], ["Se", 0.0201, 0.1893, 0.9967], ["Se", 0.0186, 0.1896, 0.127], ["W", 0.5193, 0.8557, 0.0615], ["Se", 0.1869, 0.5224, 0.9965], ["Se", 0.1857, 0.5227, 0.1263], ["W", 0.52, 0.3554, 0.0627], ["Se", 0.1851, 0.0222, 0.998], ["Se", 0.185, 0.0215, 0.1269], ["W", 0.6855, 0.6893, 0.0619], ["Se", 0.3543, 0.3562, 0.9986], ["Se", 0.3528, 0.356, 0.1276], ["W", 0.8526, 0.0231, 0.0616], ["Se", 0.5188, 0.6885, 0.9968], ["Se", 0.5194, 0.6899, 0.1271], ["W", 0.6849, 0.1879, 0.061], ["Se", 0.3529, 0.8563, 0.9966], ["Se", 0.3522, 0.855, 0.1266], ["W", 0.8529, 0.5233, 0.0609], ["Se", 0.5185, 0.1893, 0.9968], ["Se", 0.5199, 0.188, 0.1271], ["W", 0.0179, 0.8554, 0.0615], ["Se", 0.6845, 0.5221, 0.9968], ["Se", 0.6877, 0.5235, 0.1269], ["W", 0.0195, 0.3558, 0.0613], ["Se", 0.6857, 0.0217, 0.9962], ["Se", 0.6854, 0.0223, 0.1264], ["Ga", 0.9476, 0.6076, 0.531], ["O", 0.0587, 0.727, 0.4776], ["Ga", 0.3948, 0.1816, 0.8287], ["O", 0.9074, 0.9202, 0.6492], ["Ga", 0.9286, 0.772, 0.6332], ["Ga", 0.5668, 0.2366, 0.5947], ["O", 0.9702, 0.3793, 0.31], ["O", 0.8938, 0.4707, 0.8284], ["Ga", 0.4266, 0.0133, 0.6643], ["Ga", 0.2796, 0.3614, 0.3], ["O", 0.5021, 0.656, 0.6705], ["Ga", 0.7985, 0.4809, 0.6699], ["Hf", 0.3557, 0.4978, 0.6326], ["Ga", 0.329, 0.6357, 0.3496], ["O", 0.7458, 0.1721, 0.4603], ["O", 0.6627, 0.9453, 0.6663], ["O", 0.4872, 0.4763, 0.5815], ["O", 0.0281, 0.7641, 0.7821], ["O", 0.4555, 0.77, 0.7575], ["O", 0.0107, 0.1848, 0.4683], ["O", 0.3288, 0.4016, 0.4747], ["O", 0.2242, 0.9271, 0.3549], ["Ga", 0.5683, 0.5735, 0.3252], ["O", 0.732, 0.9545, 0.4125], ["O", 0.0986, 0.2632, 0.7302], ["O", 0.2353, 0.2333, 0.4051], ["O", 0.583, 0.9436, 0.2712], ["O", 0.3669, 0.891, 0.4545], ["O", 0.4372, 0.1861, 0.3864], ["O", 0.2793, 0.1751, 0.7756], ["O", 0.89, 0.0147, 0.2586], ["O", 0.2023, 0.5685, 0.6595], ["O", 0.7099, 0.5343, 0.3146], ["Ga", 0.8544, 0.7821, 0.79], ["O", 0.2425, 0.8934, 0.6969], ["O", 0.9796, 0.614, 0.3485], ["O", 0.6233, 0.9677, 0.8221], ["Ga", 0.385, 0.0028, 0.3932], ["O", 0.1028, 0.1096, 0.5652], ["O", 0.1131, 0.8669, 0.6072], ["O", 0.5316, 0.0367, 0.7253], ["O", 0.7859, 0.1228, 0.332], ["Ga", 0.6069, 0.794, 0.8054], ["O", 0.545, 0.482, 0.3929], ["O", 0.4209, 0.4131, 0.6932], ["O", 0.975, 0.3469, 0.4122], ["Ga", 0.2768, 0.312, 0.7393], ["O", 0.8633, 0.3564, 0.6705], ["O", 0.7738, 0.6117, 0.829], ["O", 0.158, 0.082, 0.6856], ["Ga", 0.7032, 0.8137, 0.5111], ["O", 0.6944, 0.7635, 0.3131], ["O", 0.8194, 0.6817, 0.4154], ["Ga", 0.8595, 0.143, 0.413], ["Ga", 0.9636, 0.8085, 0.4526], ["Hf", 0.1217, 0.0581, 0.3633], ["Hf", 0.6979, 0.3961, 0.8006], ["Ga", 0.4095, 0.3198, 0.4292], ["Ga", 0.5084, 0.0245, 0.7965], ["O", 0.0949, 0.9855, 0.4419], ["O", 0.5653, 0.1986, 0.8248], ["O", 0.8835, 0.8781, 0.4979], ["O", 0.8071, 0.4879, 0.4894], ["Ga", 0.5388, 0.8937, 0.435], ["Ga", 0.0336, 0.0542, 0.4975], ["O", 0.7626, 0.2657, 0.7635], ["O", 0.3854, 0.8375, 0.6411], ["Ga", 0.1501, 0.5044, 0.545], ["O", 0.329, 0.9914, 0.8049], ["O", 0.1629, 0.1733, 0.2994], ["O", 0.1548, 0.3728, 0.2564], ["O", 0.7348, 0.367, 0.3905], ["O", 0.1862, 0.5448, 0.4746], ["Ga", 0.4312, 0.4805, 0.8391], ["Ga", 0.863, 0.855, 0.276], ["O", 0.0039, 0.5246, 0.2154], ["Ga", 0.9821, 0.0692, 0.707], ["Ga", 0.6739, 0.5808, 0.5915], ["O", 0.6751, 0.7066, 0.7585], ["Ga", 0.8179, 0.0501, 0.8159], ["O", 0.6814, 0.4156, 0.6099], ["O", 0.3194, 0.464, 0.7828], ["O", 0.9918, 0.1328, 0.3676], ["O", 0.206, 0.6601, 0.8284], ["Hf", 0.1734, 0.7326, 0.6405], ["Ga", 0.6961, 0.3047, 0.4705], ["O", 0.515, 0.3859, 0.8269], ["O", 0.0969, 0.6268, 0.5685], ["Ga", 0.1022, 0.5018, 0.2648], ["Ga", 0.7605, 0.9166, 0.6181], ["Ga", 0.1579, 0.7469, 0.3376], ["Ga", 0.7035, 0.0858, 0.525], ["Ga", 0.8594, 0.6754, 0.3444], ["Ga", 0.189, 0.0534, 0.6177], ["O", 0.6076, 0.6323, 0.4887], ["O", 0.3161, 0.1753, 0.892], ["O", 0.6215, 0.1914, 0.534], ["O", 0.8951, 0.7273, 0.248], ["Ga", 0.0496, 0.6184, 0.7973], ["Ga", 0.0089, 0.2026, 0.5898], ["Ga", 0.3253, 0.6286, 0.7975], ["O", 0.6891, 0.4572, 0.7296], ["O", 0.2503, 0.4486, 0.3612], ["O", 0.9859, 0.9464, 0.7575], ["Hf", 0.1751, 0.965, 0.7526], ["O", 0.8212, 0.0531, 0.5641], ["O", 0.4294, 0.6025, 0.2935], ["O", 0.4728, 0.6564, 0.8464], ["Hf", 0.9763, 0.1942, 0.2916], ["O", 0.3788, 0.1174, 0.6167], ["Ga", 0.6755, 0.5352, 0.4496], ["Hf", 0.053, 0.3823, 0.684], ["O", 0.2304, 0.6686, 0.2932], ["Ga", 0.2125, 0.7173, 0.4577], ["O", 0.6068, 0.1382, 0.6392], ["O", 0.6109, 0.2315, 0.2828], ["O", 0.5344, 0.9947, 0.3765], ["O", 0.9356, 0.2151, 0.8418], ["O", 0.22, 0.6823, 0.3895], ["O", 0.9741, 0.645, 0.6667], ["O", 0.492, 0.7486, 0.3838], ["Ga", 0.597, 0.573, 0.7088], ["O", 0.9231, 0.1702, 0.6561], ["O", 0.7388, 0.6329, 0.6593], ["O", 0.966, 0.866, 0.3368], ["O", 0.8576, 0.6734, 0.5692], ["O", 0.0069, 0.3428, 0.5577], ["O", 0.1737, 0.3352, 0.6315], ["O", 0.282, 0.3677, 0.8846], ["Ga", 0.683, 0.1264, 0.2714], ["Ga", 0.4973, 0.8089, 0.6878], ["O", 0.6751, 0.7594, 0.5797], ["Ga", 0.9273, 0.3356, 0.7999], ["O", 0.5994, 0.8985, 0.5034], ["O", 0.7898, 0.8783, 0.832], ["O", 0.8413, 0.2105, 0.2314], ["O", 0.3312, 0.5722, 0.5618], ["O", 0.4499, 0.3863, 0.3018], ["Hf", 0.738, 0.1491, 0.6968], ["Hf", 0.5831, 0.3287, 0.3362], ["O", 0.0504, 0.4716, 0.754], ["Hf", 0.155, 0.3591, 0.4307], ["Ga", 0.9108, 0.4264, 0.3674], ["O", 0.8336, 0.0719, 0.7441], ["Ga", 0.4383, 0.5286, 0.52], ["Hf", 0.646, 0.9102, 0.3374], ["O", 0.5551, 0.3518, 0.4726], ["H", 0.864, 0.3031, 0.2241], ["H", 0.9804, 0.5917, 0.2259], ["H", 0.4599, 0.6672, 0.2652], ["H", 0.8163, 0.6533, 0.2319], ["H", 0.2514, 0.0876, 0.9055], ["H", 0.2834, 0.2747, 0.8915], ["H", 0.195, 0.3442, 0.8694], ["H", 0.8297, 0.6224, 0.8588]]}, "definitions": "The barrier for holes is the channel's valence edge less the insulator's, and that for electrons is the insulator's conduction edge less the channel's. By our own rule, the glass's valence edge passes over one filled level for every 20 anions, which in oxides usually puts it 0.2 to 0.7 eV under the highest, and with nitrogen can put it further. Its conduction edge passes over up to as many empty levels that are spread over fewer than ten atoms.", "run_times": ["r²SCAN and HSE06 on the channel in our DFT code, 2 runs (3 to 12 atoms): 24 to 45 s each on 16 vCPUs (AMD EPYC, Intel Xeon).", "melt, quench and vibrations of the glass with PET-MAD, 6 runs (117 atoms): 2,492 to 3,789 s each on 4 vCPUs (AMD EPYC).", "r²SCAN relaxation of the glass in our DFT code, 6 runs (117 atoms): 137 to 521 s each on 16 vCPUs (AMD EPYC, Intel Xeon).", "levels of the glass in our DFT code, once with HSE06 and twice with dielectric-dependent PBE0, 6 runs (117 atoms): 489 to 868 s each on 16 vCPUs (AMD EPYC).", "melt and quench of the film with PET-MAD, 16 runs (155 atoms): 986 to 3,348 s each on 4 vCPUs (AMD EPYC, Intel Xeon).", "relaxation of the sheet on the film with PET-MAD and D3, 16 runs (191 atoms): 462 to 905 s each on 4 vCPUs (AMD EPYC, Intel Xeon).", "r²SCAN+rVV10 relaxation of the stack in our DFT code, 16 runs (191 atoms): 114 to 314 s each on 16 vCPUs (AMD EPYC, Intel Xeon)."]}